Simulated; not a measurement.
{"formula": "PbCo(SeO3)2", "space_group": "Pna2_1", "property": "magnetic ordering temperature, exchange couplings and magnons", "method": {"name": "r²SCAN+U (U = 2.3 eV on Co) fit to collinear orders' energies, with a classical Monte Carlo", "program": "The DFT code and UppASD 6.0.2", "known_error": "On oxides and fluorides with a U it was mostly too low, and came within a quarter of the measured ordering temperature for 7 of 9 in our first test but only 1 of 11 in a second, where it gave 0.1 to 2 times the measured one, and it was far too high for a ferromagnetic iodide."}, "notes": ["These values belong to the calculated collinear order, which may well not be the real one, and another order would have others.", "The couplings are from the energies of collinear orders, with the relaxed crystal held. 15 runs were made, in cells of up to 80 atoms. The k-meshes have 12 to 24 points.", "The model leaves out anisotropy, which can hold a collinear order against a small gain.", "The Curie–Weiss temperature is much rougher than an ordering temperature, and can have the wrong sign where couplings compete.", "A coupling's neighbours are the number of such pairs that an atom of its first site has, on average.", "With the same couplings, quantum spins S would have mean-field and Curie–Weiss temperatures (S + 1)/S times as large as these classical ones.", "With a U the couplings and magnons may still be too strong. Classical spins order too low, which can hide that in the temperature.", "The values leave out spin–orbit coupling.", "The remaining notes are on the crystal's structure and ground state.", "In our tests on oxides, the gap in r²SCAN with a U missed measured ones by 0.5 eV on average, and was about as often too wide as too narrow.", "With spin–orbit coupling a gap in r²SCAN+U is usually too narrow, so it needn't be nearer the real one than the gap without.", "r²SCAN+U can choose the wrong magnetic order, or give one to a crystal that really has none.", "With a U, an order of the d orbitals can distort a crystal far more than it really does."], "caution": "Some of these results are doubtful; see the notes after them.", "values": {"neel_temperature_K": null, "mean_field_temperature_K": null, "curie_weiss_temperature_K": -19, "model_keeps_the_order": false, "magnon_bandwidth_meV": null, "mean_spins_with_what_they_induce_μB": {"Co": 3.0}, "chief_couplings": [{"pair": "Co–Co", "distance_Å": 4.84, "neighbours": 2, "spins": "parallel", "J_meV": 0.29}, {"pair": "Co–Co", "distance_Å": 5.49, "neighbours": 2, "spins": "parallel", "J_meV": -0.86}, {"pair": "Co–Co", "distance_Å": 6.09, "neighbours": 2, "spins": "parallel", "J_meV": -0.04}, {"pair": "Co–Co", "distance_Å": 6.24, "neighbours": 2, "spins": "opposed", "J_meV": -1.05}, {"pair": "Co–Co", "distance_Å": 6.24, "neighbours": 2, "spins": "opposed", "J_meV": -0.85}, {"pair": "Co–Co", "distance_Å": 6.47, "neighbours": 2, "spins": "opposed", "J_meV": 0.02}, {"pair": "Co–Co", "distance_Å": 7.97, "neighbours": 2, "spins": "parallel", "J_meV": 0.01}]}, "structure": {"cell": {"a": 12.831, "b": 7.97, "c": 5.488}, "sites": [["Pb", "4a", 0.122, 0.0035, 0], ["Co", "4a", 0.0964, 0.6965, 0.4948], ["Se", "4a", 0.0728, 0.2957, 0.4953], ["Se", "4a", 0.2092, 0.4918, 0.9939], ["O", "4a", 0.0106, 0.193, 0.7334], ["O", "4a", 0.0118, 0.1949, 0.2535], ["O", "4a", 0.0128, 0.481, 0.4954], ["O", "4a", 0.1604, 0.9383, 0.4903], ["O", "4a", 0.2114, 0.6247, 0.2367], ["O", "4a", 0.2108, 0.625, 0.7502]], "relaxed_in": "r²SCAN+U (U = 2.3 eV on Co)", "starting_structure": "a measured one from the Crystallography Open Database"}, "ground_state": {"method": "r²SCAN+U", "program": "dft", "energy_above_hull_meV_per_atom": 0, "magnetic_order": "antiferromagnetic"}, "notes_on_the_results": {"notes": ["They are fitted to E = −Σ J e·e over pairs of unit vectors, so a positive J favours parallel spins. There are 7 couplings, out to 8.0 Å, which take in those of longer bonds. The fit misses the energies by 0.00 meV per spin, where those energies span 4.3 meV per spin.", "All of one atom's couplings add up to: Co +2.58 meV. In such a sum each counts as positive where it favours this order. In the model, parallel spins lie 3.8 meV per spin above this order, with the structure held.", "Cooled in UppASD, the model ends in a spiral or canted state, 0.23 meV per spin below this order. That gain is 15.4% of the cooled state's energy. In that state the Co–Co pairs at 5.49 Å that are parallel in this order have a mean cosine of −0.22, and the Co–Co pairs at 6.24 Å that are opposed in this order have a mean cosine of −0.62.", "In a classical Monte Carlo (UppASD) the cooled state orders at 5.1 K, against 12 K in mean field. Since that state isn't the collinear order that was calculated, neither of its temperatures is given as a value.", "The remaining notes are on the crystal's structure and ground state.", "The crystal's relaxation began in space group Pnma with 40 atoms in the primitive cell, and didn't keep that symmetry.", "The ground state's band edges weren't searched for again with spin–orbit coupling, so its gap with that may be too wide."]}, "run_times": {"this_property": ["r²SCAN+U single point, 15 runs (spin-polarised): from 33 s (40 atoms, 24 k-points) to 3.4 min (80 atoms, 15 k-points) on 16 vCPUs, summing to 26 min.", "UppASD, classical Heisenberg Monte Carlo temperature scan with the model's ground state (4 spins and 28 couplings per cell, supercells of some thousands of spins): 39 s on 16 vCPUs (AMD EPYC).", "Together these used 7.0 vCPU-hours."]}}